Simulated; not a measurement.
{"formula": "InSn2", "space_group": "I4/mmm", "property": "Bader charges", "method": {"name": "r²SCAN, with Bader's analysis of the density", "program": "our DFT code", "known_error": "In our tests on over 100 crystals, our DFT code's and VASP's mean charges of an element differed by 0.01 e in the median, and by about 0.3 e at most, in perchlorates, where our DFT code's match a calculation with all the electrons."}, "notes": ["A Bader charge is not an oxidation state: in a salt it's usually smaller, and in an alloy it also counts how the atoms share the space.", "Our own script averages the atoms' charges, and gives any maximum of the density on a bond between two like atoms of a non-metal or metalloid to those atoms.", "Electrons between the atoms, as in an electride, count as an atom's unless the density has a maximum there.", "The values leave out spin–orbit coupling.", "The remaining notes are on the crystal's structure and ground state.", "r²SCAN puts grey tin, the reference for Sn, about 0.1 eV per atom too far below white tin, the metal (against the real difference in Mehl et al., arXiv:2010.07168). So a metal's formation energy can be about 0.1 eV too high for each Sn atom, as our fit to measured intermetallics also finds, with a wide scatter. That changes its energy above the hull only where elemental Sn is a competing phase."], "structure": {"cell": {"a": 3.446, "c": 13.67}, "sites": [["In", "2a", 0, 0, 0], ["Sn", "4e", 0, 0, 0.3323]], "relaxed_in": "r²SCAN", "starting_structure": "a calculated one from the Alexandria database"}, "values": {"mean_charges_e": {"In": 0.1, "Sn": -0.05}, "mean_basin_volumes_Å3": {"In": 25.7, "Sn": 27.7}}, "ground_state": {"method": "r²SCAN", "program": "our DFT code", "energy_above_hull_meV_per_atom": 160, "magnetic_order": "none"}, "run_times": {"this_property": ["Our DFT code, r²SCAN single point with Bader charges (3 atoms, 2,700 k-points): 8 s on 4 vCPUs (AMD EPYC)."]}}